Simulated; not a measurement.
{"formula": "Ti4InGa5", "space_group": "P4/m", "property": "orbital make-up of the electronic states", "method": {"name": "r²SCAN, with Löwdin's projections of the states", "program": "our DFT code", "known_error": "In our tests on 61 crystals, our DFT code and VASP agreed within 0.05 eV on a centre and 1 point on a share nine times in ten, but another choice of orbitals often changes a share by 10 to 60% of itself, and typically moves a centre by 0.1 eV, or by 0.3 for an early metal's d and 0.7 for a metal's p."}, "notes": ["Our DFT code projects the states on free atoms' orbitals, made orthogonal by Löwdin's method, and our own script averages over energy, so counts and shares are approximate.", "A shell's centre is the mean energy of the middle 80% of its filled states, over all its element's atoms, and its marks are the means around their 10% and 90% points. Its count includes its share of the bonds, so a formally empty shell has one too.", "Energies are from the Fermi level, and states are counted down to −17 eV. A shell may have gaps between its marks, so its centre is a mean and needn't be a level. Weight in a distant band can pull a mark far out, and the centre too.", "Densities of states are of both spins, and are converged to about 5%, except beside narrow peaks and in dips. Those at the Fermi level are averaged over about 0.1 eV, so beside a steep edge they take in its tail.", "The rest of the states lies in shells that aren't named, such as most elements' outer s, or in no orbital, as between the atoms. Most metals' empty p shells aren't projected on, so their neighbours' counts and shares take in part of that weight.", "These states are calculated without spin–orbit coupling, which would split In 5p."], "structure": {"cell": {"a": 6.344, "c": 4.023}, "sites": [["Ti", "4j", 0.132, 0.3117, 0], ["In", "1b", 0, 0, 0.5], ["Ga", "1c", 0.5, 0.5, 0], ["Ga", "4k", 0.1853, 0.5985, 0.5]], "relaxed_in": "r²SCAN", "starting_structure": "a calculated one from the Open Quantum Materials Database"}, "values": {"filled_shells": {"Ti 3d": {"electrons_per_atom": 3.0, "centre_eV": -1.49, "lower_mark_eV": -4.7, "upper_mark_eV": -0.3}, "In 5s": {"electrons_per_atom": 1.0, "centre_eV": -6.55, "lower_mark_eV": -9.4, "upper_mark_eV": -3.0}, "In 5p": {"electrons_per_atom": 2.3, "centre_eV": -3.41, "lower_mark_eV": -7.8, "upper_mark_eV": -1.0}, "Ga 4s": {"electrons_per_atom": 1.1, "centre_eV": -6.63, "lower_mark_eV": -9.9, "upper_mark_eV": -2.6}, "Ga 4p": {"electrons_per_atom": 2.3, "centre_eV": -3.49, "lower_mark_eV": -8.2, "upper_mark_eV": -1.0}}, "states_at_the_fermi_level_per_eV_per_atom": 0.54, "mean_states_per_eV_per_atom_in_ranges_from_the_fermi_level": {"−1.5 to 0 eV": 0.65, "−0.3 to 0 eV": 0.57, "0 to 0.3 eV": 0.42, "0 to 1.5 eV": 0.63}, "shares_at_the_fermi_level_percent": {"Ti 3d": 77, "Ga 4p": 14, "In 5p": 3, "Ga 4s": 2, "the rest": 4}, "states_at_the_fermi_level_per_eV_per_atom_of_its_element": {"Ti 3d": 1.05, "In 5s": 0.016, "In 5p": 0.16, "Ga 4s": 0.025, "Ga 4p": 0.15}}, "ground_state": {"method": "r²SCAN", "program": "our DFT code", "energy_above_hull_meV_per_atom": 25, "magnetic_order": "none"}, "notes_on_the_results": {"notes": ["Within 1.5 eV of the Fermi level the density of states, per eV and atom and averaged over about 0.1 eV, is highest (1.16) at the upper end of that range. Within 1.5 eV of the Fermi level it is lowest (0.34) at +0.30 eV."]}, "run_times": {"this_property": ["Our DFT code, r²SCAN single point with density of states (10 atoms, 324 k-points, 1,936-point k-mesh for the density of states): 21 s on 16 vCPUs (AMD EPYC)."]}}